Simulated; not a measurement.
{"formula": "Ni7Sn3", "space_group": "C2/m", "property": "electric field gradients and quadrupole couplings", "method": {"name": "r²SCAN", "program": "our DFT code", "known_error": "In our tests on 74 crystals, 83 quadrupole couplings of various elements lay typically 10% from the measured ones, and within 25% four times in five, though small ones can be far off."}, "notes": ["The gradients are for atoms at rest. Vzz is the tensor's principal value of largest size. A coupling is the size of eQVzz/h, for the isotope's tabulated quadrupole moment Q (Stone, IAEA, INDC(NDS)-0833, 2021). A site's number counts its element's sites in the structure's order.", "Spin–orbit coupling is left out, which can move the gradients at and beside Sn. In our tests it moved some heavy elements' by next to nothing, and Bi's in Bi₂Se₃ by over half.", "The gradient at Ni1, Ni2, Ni3 and Ni4 is less sure than the known error says. In our repeats of gradients over 0.3 × 10²¹ V/m² that passed our other checks, our DFT code's and VASP's sizes differed by over a quarter at 17 of 48 sites of Ni and 12 of 44 of Ir, against 4% of all others."], "caution": "Some of these results are doubtful; see the notes after them.", "values": {"sites": {"Ni1": {"Vzz_1e21_V_per_m2": -4.17, "asymmetry": 0.31, "Vzz_axis": "along b", "isotope": "61Ni", "quadrupole_coupling_size_MHz": 16.3, "highest_NQR_line_MHz": 8.29}, "Ni2": {"Vzz_1e21_V_per_m2": 2.63, "asymmetry": 0.35, "Vzz_axis": "at 14° to its shortest bond (to Sn)", "isotope": "61Ni", "quadrupole_coupling_size_MHz": 10.3, "highest_NQR_line_MHz": 5.26}, "Ni3": {"Vzz_1e21_V_per_m2": -2.94, "asymmetry": 0.12, "Vzz_axis": "at 56° to its shortest bond (to Ni)", "isotope": "61Ni", "quadrupole_coupling_size_MHz": 11.5, "highest_NQR_line_MHz": 5.78}, "Ni4": {"Vzz_1e21_V_per_m2": -3.89, "asymmetry": 0.03, "Vzz_axis": "at 35° to its shortest bond (to Ni)", "isotope": "61Ni", "quadrupole_coupling_size_MHz": 15.3, "highest_NQR_line_MHz": 7.63}, "Sn1": {"Vzz_1e21_V_per_m2": 2.68, "asymmetry": 0.87}, "Sn2": {"Vzz_1e21_V_per_m2": 8.31, "asymmetry": 0.51}}}, "structure": {"cell": {"a": 13.651, "b": 3.777, "c": 5.263, "beta": 103.84}, "sites": [["Ni", "2a", 0, 0, 0], ["Ni", "4i", 0.1964, 0, 0.6251], ["Ni", "4i", 0.4005, 0, 0.1784], ["Ni", "4i", 0.4047, 0, 0.6866], ["Sn", "2c", 0, 0, 0.5], ["Sn", "4i", 0.1927, 0, 0.1411]], "relaxed_in": "r²SCAN", "starting_structure": "a calculated one from the Alexandria database"}, "ground_state": {"method": "r²SCAN", "program": "our DFT code", "energy_above_hull_meV_per_atom": 77, "magnetic_order": "none"}, "notes_on_the_results": {"notes": ["By Löwdin's projections, Ni1's d orbitals hold 8.93 electrons, and dxy + dx²−y² − (dxz + dyz)/2 − dz² is −0.03, with z along the axis of Vzz; Ni3's d orbitals hold 8.93 electrons, and dxy + dx²−y² − (dxz + dyz)/2 − dz² is −0.01, with z along the axis of Vzz; Ni4's d orbitals hold 8.96 electrons, and dxy + dx²−y² − (dxz + dyz)/2 − dz² is −0.06, with z along the axis of Vzz. These counts move charge from anions to cations, so they compare only between sites with like neighbours, and to about 0.03 electron. A positive imbalance makes Vzz more positive, but uneven p orbitals, which aren't counted, often outweigh it.", "At Sn1 and Sn2, a coarser mesh of k-points may change the gradient by up to a quarter, or by 0.04 × 10²¹ V/m² where it is small.", "Where the asymmetry is near 1, Vzz's sign and axis say little."]}, "run_times": {"this_property": ["Our DFT code, r²SCAN single point with electric field gradients, 2 runs (10 atoms): 59 s (3,240 k-points) and 61 s (1,500 k-points) on 16 vCPUs.", "Our DFT code, r²SCAN single point (10 atoms, 756 k-points): 48 s on 16 vCPUs (Intel Xeon).", "Together these used 45 vCPU-minutes."]}}